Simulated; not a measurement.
{"formula": "Co4Pt5", "space_group": "I4/mmm", "property": "orbital make-up of the electronic states", "method": {"name": "r²SCAN, with Löwdin's projections of the states", "program": "our DFT code", "known_error": "In our tests on 61 crystals, our DFT code and VASP agreed within 0.05 eV on a centre and 1 point on a share nine times in ten, but another choice of orbitals often changes a share by 10 to 60% of itself, and typically moves a centre by 0.1 eV, or by 0.3 for an early metal's d and 0.7 for a metal's p."}, "notes": ["Our DFT code projects the states on free atoms' orbitals, made orthogonal by Löwdin's method, and our own script averages over energy, so counts and shares are approximate.", "A shell's centre is the mean energy of the middle 80% of its filled states, over all its element's atoms, and its marks are the means around their 10% and 90% points. Its count includes its share of the bonds, so a formally empty shell has one too.", "Energies are from the Fermi level, and states are counted down to −12 eV. A shell may have gaps between its marks, so its centre is a mean and needn't be a level. Weight in a distant band can pull a mark far out, and the centre too.", "Densities of states are of both spins, and are converged to about 5%, except beside narrow peaks and in dips. Those at the Fermi level are averaged over about 0.1 eV, so beside a steep edge they take in its tail.", "The rest of the states lies in shells that aren't named, such as most elements' outer s, or in no orbital, as between the atoms. Most metals' empty p shells aren't projected on, so their neighbours' counts and shares take in part of that weight.", "These states are calculated without spin–orbit coupling, which would split Pt 5d.", "The remaining notes are on the crystal's structure and ground state.", "r²SCAN puts the magnetic metals Cr, Fe and Co too low in energy beside many of their compounds, so one that has been made can seem unstable, most of all where that element is among its competing phases.", "r²SCAN can give a metal moments that are too large, or that the real one lacks, and can choose the wrong order."], "values": {"filled_shells": {"Co 3d": {"electrons_per_atom": 7.6, "centre_eV": -2.93, "lower_mark_eV": -5.2, "upper_mark_eV": -0.8}, "Pt 5d": {"electrons_per_atom": 9.0, "centre_eV": -3.66, "lower_mark_eV": -6.2, "upper_mark_eV": -1.0}}, "states_at_the_fermi_level_per_eV_per_atom": 0.73, "mean_states_per_eV_per_atom_in_ranges_from_the_fermi_level": {"−1.5 to 0 eV": 1.13, "−0.3 to 0 eV": 0.72, "0 to 0.3 eV": 0.76, "0 to 1.5 eV": 0.89}, "shares_at_the_fermi_level_percent": {"Co 3d": 50, "Pt 5d": 36, "the rest": 14}, "states_at_the_fermi_level_per_eV_per_atom_of_its_element": {"Co 3d": 0.83, "Pt 5d": 0.47}}, "structure": {"cell": {"a": 7.987, "c": 3.822}, "sites": [["Co", "8i", 0.3517, 0, 0], ["Pt", "2a", 0, 0, 0], ["Pt", "8h", 0.3294, 0.3294, 0]], "relaxed_in": "r²SCAN", "starting_structure": "a calculated one from the Alexandria database"}, "ground_state": {"method": "r²SCAN", "program": "our DFT code", "energy_above_hull_meV_per_atom": 48, "magnetic_order": "ferromagnetic"}, "notes_on_the_results": {"notes": ["Within 1.5 eV of the Fermi level the density of states, per eV and atom and averaged over about 0.1 eV, is highest (1.59) at the lower end of that range. Within 1.5 eV of the Fermi level it is lowest (0.27) at the upper end of that range.", "The remaining notes are on the crystal's structure and ground state.", "Another structure of this formula, one from Alexandria in space group I4/mmm too but with its atoms arranged differently, lies 9 meV per atom below the crystal."]}, "run_times": {"this_property": ["Our DFT code, r²SCAN single point with density of states (9 atoms, 10×10×10 k-mesh, 19×19×19 k-mesh for the density of states, spin-polarised): 84 s on 16 vCPUs (AMD EPYC)."]}}